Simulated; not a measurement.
{"formula": "Al2O3", "space_group": "R-3c", "property": "vacancy", "of": {"defect": "O vacancy", "charge": 0}, "method": {"name": "r²SCAN supercell, relaxed in a fixed cell", "program": "dft", "known_error": "In 25 pure metals the vacancy's energy was 0.3 eV from the measured one on average and up to 1.1 eV off, and O's in twelve oxides 0.8 eV and up to 1.9; no alloy or metallic compound was checked, and of magnetic compounds only two oxides, whose O vacancies were 0.3 and 0.9 eV too high."}, "notes": ["It is in a supercell of 120 atoms that repeats every 10.3 Å.", "In the compound the chemical potential of O is at most its element's, and wherever it is lower, the vacancy costs less by as much.", "Only the neutral defect was calculated, though in a crystal with a gap a charged one may cost less.", "The remaining notes are on the crystal's structure and ground state.", "The gap in r²SCAN is typically 20 to 30% too narrow, by our tests."], "structure": {"cell": {"a": 4.759, "c": 12.995}, "sites": [["Al", "12c", 0, 0, 0.1481], ["O", "18e", 0.3064, 0, 0.25]], "relaxed_in": "r²SCAN", "starting_structure": "a measured one from the Crystallography Open Database"}, "values": {"formation_energy_with_its_atom_put_in_its_element_eV": 7.46, "the_same_with_no_atom_moved_eV": 7.54, "element_as": "O₂ molecules", "change_of_net_moment_muB": 0.0}, "ground_state": {"method": "r²SCAN", "program": "dft", "energy_above_hull_meV_per_atom": 0, "magnetic_order": "none"}, "notes_on_the_results": {"notes": ["Relaxing moves the nearest atoms: 4 Al by between 0.09 Å inwards and 0.01 Å outwards.", "The crystal's gap in r²SCAN is 7.14 eV, and the vacancy leaves 2.0 electrons in it, about 2.6 eV above the valence band.", "A learned potential (PET-OMat) gave DFT its first guess, and found no other low minimum by pushing the atoms around this vacancy."]}, "run_times": {"this_property": ["The learned potential PET-OMat, relaxations of a supercell with a vacancy (119 atoms, 1 defect position): 67 s on 16 vCPUs (AMD EPYC).", "r²SCAN relaxation in a fixed cell, 2 runs (8 k-points, 4 steps): 74 s (120 atoms) and 2.1 min (119 atoms) on 16 vCPUs (AMD EPYC).", "r²SCAN single point, 4 runs (119 atoms): from 16 s (8 k-points) to 3.1 min (8 k-points, spin-polarised) on 16 vCPUs, summing to 7.9 min.", "r²SCAN single point, 2 runs (10 atoms): 4 s (96 k-points) and 6 s (324 k-points) on 4 vCPUs (AMD EPYC).", "Together these used 3.3 vCPU-hours.", "Its runs, timed or not, include those on the perfect crystal, but not any shared ones behind its element's energy."]}}